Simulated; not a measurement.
{"material": "amorphous Si₆₆Al₁₄Ti₁₂B₈ oxide", "nominal_atomic_percent": {"Al": 4.84, "B": 2.77, "O": 65.4, "Si": 22.84, "Ti": 4.15}, "how_its_cells_were_made": "The learned potential PET-MAD-S 1.6 cooled 6 melts of about 101 atoms (starting temperature 4200 to 4500 K) at 120 K/ps, with its pressure corrected to DFT's, to 45% of their starting temperature, and then to 300 K in a few ps. VASP, in r²SCAN+rVV10 without spin, then relaxed each glass's atoms and volume at 0 K. Springs kept the hot anions from pairing. So fast a quench leaves more disorder than a real glass has, and the composition may really crystallise or unmix.", "cell": "Number 6 of 6. One cell's values scatter about the glass's.", "atoms_in_the_cell": {"Al": 5, "B": 3, "O": 66, "Si": 23, "Ti": 4}, "structure": {"method": "A learned potential's quench, last relaxed in r²SCAN+rVV10 by our DFT code.", "cubic_cell_side_angstrom": 11.325, "positions_angstrom": {"Al": [[8.13, 9.87, 9.72], [1.15, 2.77, 5.6], [8.49, 7.59, 1.5], [9.26, 9.91, 3.04], [7.04, 9.42, 6.64]], "B": [[11.16, 9.0, 1.56], [5.09, 0.41, 10.87], [9.75, 5.91, 10.79]], "O": [[1.51, 10.3, 4.51], [10.09, 4.99, 5.65], [2.16, 4.91, 9.98], [6.0, 1.42, 10.95], [8.0, 11.05, 10.98], [8.68, 2.99, 3.62], [0.95, 5.59, 2.62], [7.75, 9.02, 2.64], [5.83, 1.47, 7.85], [1.63, 0.86, 2.64], [10.22, 9.11, 4.24], [0.07, 10.57, 6.79], [4.36, 0.06, 0.64], [1.8, 1.2, 5.77], [9.73, 9.87, 8.98], [3.44, 6.42, 1.59], [0.15, 5.44, 7.98], [7.16, 3.96, 8.73], [10.77, 7.49, 6.38], [7.81, 1.61, 1.55], [3.81, 8.39, 8.1], [3.36, 5.76, 7.7], [6.6, 7.14, 1.03], [3.2, 4.16, 2.9], [2.61, 10.4, 6.93], [8.46, 7.45, 5.24], [2.05, 7.53, 6.43], [8.37, 2.31, 10.44], [1.2, 3.2, 1.43], [5.86, 7.52, 3.54], [2.81, 9.88, 2.16], [9.71, 3.22, 8.47], [4.87, 3.98, 6.53], [7.21, 10.47, 8.24], [4.38, 3.67, 9.25], [2.22, 4.04, 5.99], [0.71, 8.07, 1.14], [8.13, 6.27, 2.69], [8.93, 0.22, 3.46], [9.4, 0.74, 7.54], [10.4, 1.75, 2.07], [6.99, 8.55, 10.11], [8.33, 2.81, 6.32], [2.19, 7.73, 3.79], [9.0, 9.57, 6.54], [4.52, 8.81, 0.41], [4.06, 4.22, 0.4], [11.12, 5.84, 10.55], [6.7, 7.73, 7.06], [3.75, 6.01, 5.13], [0.23, 10.17, 2.18], [8.95, 4.85, 10.43], [7.24, 5.27, 5.64], [9.24, 6.96, 0.09], [1.62, 7.24, 9.09], [5.22, 10.33, 7.06], [9.8, 8.92, 1.57], [0.86, 3.08, 3.77], [8.85, 6.21, 7.56], [4.63, 6.24, 10.18], [4.95, 11.05, 9.67], [4.06, 8.7, 5.42], [5.62, 5.09, 2.45], [6.74, 9.72, 4.96], [10.92, 2.51, 6.25], [5.33, 9.99, 2.7]], "Si": [[6.54, 6.41, 2.55], [2.7, 7.22, 7.9], [3.87, 9.44, 6.86], [0.9, 5.8, 9.41], [3.03, 7.46, 5.13], [1.6, 10.6, 2.94], [0.59, 2.05, 2.39], [9.72, 8.4, 5.54], [8.89, 1.65, 2.74], [4.28, 10.01, 1.48], [4.14, 4.95, 1.83], [7.58, 1.24, 0.0], [10.36, 5.99, 6.93], [3.54, 4.88, 6.31], [8.54, 3.62, 9.52], [9.96, 10.55, 7.55], [7.69, 6.63, 6.44], [5.78, 11.28, 8.3], [9.64, 2.29, 7.15], [1.44, 11.0, 6.0], [3.79, 4.83, 10.23], [1.61, 4.15, 2.69], [6.38, 9.08, 3.55]], "Ti": [[1.87, 7.1, 2.17], [5.64, 7.68, 10.86], [8.58, 4.09, 5.1], [5.63, 3.28, 8.04]]}}, "density": {"method": "The volume that VASP's r²SCAN+rVV10 gave after the learned potential's quench.", "known_error": "It was 4% from the measured density (root mean square) in 45 oxide glasses and dense films.", "g_per_cm3": 2.36}, "thermal_conductivity": {"method": "Calculated by the harmonic theory of Allen and Feldman, in r²SCAN+rVV10 without spin, by our plane-wave PAW DFT code. That relaxed the cell's atoms again at its volume, to 0.003 eV/Å, and found its force constants by perturbation theory, at 500 eV and Γ. They were interpolated to 4×4×4 wavevectors, with the long-ranged forces of the Born charges. A mode's diffusivity sums its couplings to the others by the heat flux, and we gave that sum's delta function a Gaussian's standard deviation of 1.5 meV, which is four spacings of the lower half of the modes. The modes have Bose–Einstein statistics, and the structure is frozen at every temperature. Anharmonicity, the long free paths of sound waves, any electrons' heat and a film's interfaces are left out.", "known_error": "It usually reads low, and it failed its check on films. For about 55 bulk oxide glasses at room temperature, it gave a median 0.8 of the measured value, and 0.65 to 1.1 for eight in ten. About a quarter of those were measured as diffusivities, which we multiplied by our own heat capacities. For 19 oxide and nitride films the median was 0.8 too, but that range was 0.5 to 1.6, and it predicted the changes between one laboratory's films no better than assuming none. In–Zn and In–Ga–Zn oxides read 0.45 to 0.75, and no oxide of Hf or Zr could be checked. Other temperatures are nearly unchecked, and the cold values can be much lower still, as Si₃N₄'s was at 100 K.", "at_300_k_w_per_m_k": 0.769, "along_x_y_and_z_at_300_k_w_per_m_k": [0.798, 0.834, 0.674], "by_temperature_w_per_m_k": {"100 K": 0.391, "150 K": 0.536, "200 K": 0.637, "250 K": 0.712, "300 K": 0.769, "400 K": 0.848, "500 K": 0.898, "600 K": 0.931}}, "dielectric_response": {"method": "Perturbation theory in r²SCAN+rVV10 by our DFT code, on a shifted 2×2×2 mesh, with the ions' part from the harmonic modes at Γ. One soft mode can dominate that part in a cell.", "known_error": "These weren't themselves checked against measurements. In 356 oxide cells both constants were a median 2% above those of a method in VASP, whose static constant erred by about 25% against measured oxides. That one was 1.6 to 1.8 times too high for five of nine films with much La or Zr, and only 0.4 to 0.6 of the four highest measured constants, those of Nb₂O₅, SrTa₂O₆, LaLuO₃ and a bismuth borate.", "electronic_dielectric_constant": 2.38, "static_dielectric_constant": 4.66, "mean_born_charges_e": {"Al": 2.82, "B": 2.33, "O": -1.67, "Si": 3.25, "Ti": 3.66}}, "run_times": ["r²SCAN+rVV10 relaxation, perturbation theory with a field and Allen–Feldman sums in our DFT code (101 atoms): 467 s on 16 vCPUs (AMD EPYC)."]}